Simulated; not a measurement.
{"formula": "RbYMgTe3", "space_group": "P2_1/m", "property": "Bader charges", "method": {"name": "r²SCAN+rVV10, with Bader's analysis of the density", "program": "our DFT code", "known_error": "In our tests on over 100 crystals, our DFT code's and VASP's mean charges of an element differed by 0.01 e in the median, and by about 0.3 e at most, in perchlorates, where our DFT code's match a calculation with all the electrons."}, "notes": ["Sites are numbered by element in the order of the structure's list, and are given only where an element's atoms differ by 0.05 e or more.", "A Bader charge is not an oxidation state: in a salt it's usually smaller, and in an alloy it also counts how the atoms share the space.", "Our own script averages the atoms' charges, and gives any maximum of the density on a bond between two like atoms of a non-metal or metalloid to those atoms.", "The values leave out spin–orbit coupling.", "The remaining notes are on the crystal's structure and ground state.", "The gap in r²SCAN+rVV10 is typically 20 to 30% too narrow, by our tests.", "With spin–orbit coupling a gap in r²SCAN+rVV10 is usually too narrow, so it needn't be nearer the real one than the gap without."], "values": {"mean_charges_e": {"Rb": 0.81, "Y": 1.87, "Mg": 1.6, "Te": -1.43}, "charges_of_unlike_sites_e": {"Te1": -1.41, "Te2": -1.29, "Te3": -1.58}, "mean_basin_volumes_Å3": {"Rb": 29.8, "Y": 16.7, "Mg": 7.0, "Te": 53.3}}, "structure": {"cell": {"a": 9.711, "b": 4.499, "c": 10.615, "beta": 108}, "sites": [["Rb", "2e", 0.2122, 0.25, 0.2423], ["Y", "2e", 0.6704, 0.25, 0.133], ["Mg", "2e", 0.0841, 0.25, 0.6105], ["Te", "2e", 0.1104, 0.25, 0.8734], ["Te", "2e", 0.5326, 0.25, 0.8353], ["Te", "2e", 0.7847, 0.25, 0.4596]], "relaxed_in": "r²SCAN+rVV10", "starting_structure": "a calculated one from the Alexandria database"}, "ground_state": {"method": "r²SCAN+rVV10", "program": "our DFT code", "energy_above_hull_meV_per_atom": 24, "magnetic_order": "none"}, "notes_on_the_results": {"notes": ["The basins leave out 3% of the cell, where the density is under 0.001 electrons per bohr³."]}, "run_times": {"this_property": ["Our DFT code, r²SCAN+rVV10 single point with Bader charges (12 atoms, 80 k-points): 16 s on 16 vCPUs (Intel Xeon)."]}}